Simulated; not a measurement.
{"formula": "Cu5ZnGa2", "space_group": "I4/mmm", "property": "plasma frequency and Fermi velocity", "method": {"name": "r²SCAN", "program": "The DFT code and BoltzTraP2 26.3.1", "known_error": "In our tests on 28 metals, its plasma frequencies missed the measured ones by 13% in the median and were mostly too high, most of all in the magnets Fe and FeSn, at 1.7 and 2.6 times the measured."}, "notes": ["BoltzTraP2 interpolated the bands from 1330 irreducible k-points. The sums over the Fermi surface are at 300 K, without spin–orbit coupling. The plasma frequency is Drude's, unscreened. All electrons are taken to have one mean free path λ, which isn't calculated. Correlations that make electrons heavier are left out."], "values": {"plasma_frequency_eV": 8.4, "rms_fermi_velocity_1e5_m_per_s": 11.9, "resistivity_times_mean_free_path_1e-16_ohm_m2": 8.52, "lowest_plasma_frequency_eV": 8.21, "highest_plasma_frequency_eV": 8.76, "resistivity_times_mean_free_path_along_best_axis_1e-16_ohm_m2": 7.94, "resistivity_times_mean_free_path_along_worst_axis_1e-16_ohm_m2": 8.84}, "structure": {"cell": {"a": 5.417, "c": 6.793}, "sites": [["Cu", "2a", 0, 0, 0], ["Cu", "8f", 0.25, 0.25, 0.25], ["Zn", "2b", 0, 0, 0.5], ["Ga", "4c", 0, 0.5, 0]], "relaxed_in": "r²SCAN", "starting_structure": "a calculated one from the Alexandria database"}, "ground_state": {"method": "r²SCAN", "program": "dft", "energy_above_hull_meV_per_atom": 35, "magnetic_order": "none"}, "notes_on_the_results": {"notes": ["The plasma frequency is 8.21 eV in the ab plane and 8.76 along c, with a root mean square of 8.40. On their own k-mesh, these sums have 0.24 states per eV and atom at the Fermi level.", "The resistivity times λ is 8.84 × 10⁻¹⁶ Ω m² in the ab plane and 7.94 along c, with a harmonic mean of 8.52."]}, "run_times": {"this_property": ["r²SCAN single point with band energies, 2 runs (8 atoms, 432 k-points): 9 s (bands at 75 k-points) and 13 s (bands at 196 k-points) on 4 vCPUs (AMD EPYC).", "r²SCAN single point with band energies, 6 runs (8 atoms, 432 k-points): from 8 s (bands at 320 k-points) to 13 s (bands at 665 k-points) on 16 vCPUs (AMD EPYC), summing to 66 s.", "BoltzTraP2, band interpolation and Boltzmann transport, 4 runs (8 atoms, 5 bands): from 14 s (75 irreducible k-points) to 22 s (1,330 irreducible k-points) on 4 vCPUs (AMD EPYC), summing to 68 s.", "Together these used 24 vCPU-minutes."]}}